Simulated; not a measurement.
{"formula": "ScAg2", "space_group": "I4/mmm", "property": "relaxed structure and ground state", "method": {"name": "PBEsol", "program": "VASP 6.6.1", "in_general": "The crystal is relaxed with density functional theory in VASP, a plane-wave PAW code, using PBEsol, a GGA functional, with spin. DFT starts from a learned potential's guess (PET-MAD or PET-OMat) where that lies near the starting structure, and from the starting structure too where the guess goes far. A few collinear magnetic orders are tried wherever a moment survives, and the relaxation keeps the starting symmetry unless such an order lowers it. All this is at 0 K, for perfectly ordered crystals, without zero-point energy, spin–orbit coupling, a Hubbard U or long-range dispersion forces. VASP gives the energies, forces and stresses, and our own optimiser moves the atoms and the cell, with the stress corrected for the finite cutoff."}, "structure": {"cell": {"a": 3.501, "c": 8.811}, "sites": [["Sc", "2a", 0, 0, 0], ["Ag", "4e", 0, 0, 0.3332]], "relaxed_in": "PBEsol", "starting_structure": "a calculated one from the Materials Project", "before_relaxation": {"space_group": "I4/mmm", "cell": {"a": 3.538, "c": 8.926}, "sites": [["Sc", "2a", 0, 0, 0], ["Ag", "4e", 0, 0, 0.3334]]}}, "values": {"volume_Å3_per_atom": 18.0, "density_g_per_cm3": 8.02, "formation_energy_eV_per_atom": -0.345, "band_gap_eV": 0.0, "magnetic_order": "none"}, "notes_on_the_results": {"notes": ["Relaxed ScAg₂: space group I4/mmm, 3 atoms in the primitive cell, 18.00 Å³ per atom, 8.02 g/cm³", "Neighbours: Sc has 10 Ag (8 at 2.88 and 2 at 2.94 Å) and 4 Sc at 3.50 Å. Ag has 5 Ag (4 at 2.88 and 1 at 2.94 Å) and 5 Sc (4 at 2.88 and 1 at 2.94 Å).", "Formation energy: −0.345 eV per atom, from hcp Sc (space group P6_3/mmc) and fcc Ag (space group Fm-3m).", "Magnetism: no moments. No lower state came from starting with parallel spins.", "Band gap (PBEsol): none, so it is a metal. The density of states at the Fermi level, averaged over about 0.1 eV, is 0.39 per eV per atom."]}, "run_times": {"this_calculation": ["VASP, PBEsol single point, 3 runs (3 atoms, light settings): from 11 s (512 k-points) to 22 s (512 k-points, spin-polarised) on 16 vCPUs (Intel Xeon), summing to 46 s.", "The learned potential PET-OMat, finite-difference Hessian to precondition DFT's relaxation, 2 runs (3 atoms): 8 to 9 s each on 4 vCPUs.", "VASP, PBEsol relaxation, 2 runs (3 atoms): 43 s (400 k-points, 4 steps) and 71 s (2,025 k-points, 3 steps) on 16 vCPUs (Intel Xeon).", "VASP, PBEsol single point with band energies (3 atoms, 864 k-points, bands at 184 k-points): 39 s on 16 vCPUs (AMD EPYC).", "Together these used 54 vCPU-minutes."]}}